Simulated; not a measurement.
{"title": "Sb in place of Ge, by its depth in H-covered Ge(001)-2×1", "sort": "surface segregation", "process": "epitaxy on Ge from the vapour, or its doping, pretreatment or contamination", "equation": "Sb (deep) + Ge (shallow) → Sb (shallow) + Ge (deep)", "surface": "H-covered Ge(001)-2×1: rows of dimers, four to a cell. Each dangling bond bears H.", "series": [{"series": "surface segregation, as the dopant changes (crystal: Ge; face: (001)-2×1; cover: H; in a cell of four dimers)", "what_changes": "the dopant", "here": "Sb"}, {"series": "surface segregation, as the crystal changes (dopant: Sb; face: (001)-2×1; cover: H)", "what_changes": "the crystal", "here": "Ge, in a cell of four dimers"}, {"series": "surface segregation, as the cover changes (dopant: Sb; crystal: Ge; face: (001)-2×1; in a cell of four dimers)", "what_changes": "the cover", "here": "H"}, {"series": "surface segregation, as the face changes (dopant: Sb; crystal: Ge; cover: H)", "what_changes": "the face", "here": "(001)-2×1, in a cell of four dimers"}], "method": {"slab": "The slab has 14 atomic layers, and was built at the bulk's r²SCAN+rVV10 lattice constants. Its lowest two layers are held, as is the underside's ending of H. The top's reconstruction and cover were chosen, and weren't tested against others. The dopant was relaxed from the lattice's sites. No other form, such as an interstitial, was searched for. For this record DFT relaxed all but the 32 held atoms of the slab's 136 (Ge₁₁₁SbH₂₄), in a periodic cell of 11.31 by 11.31 Å at 90° (1.28 nm²) that is 32.5 Å high.", "dft": "Plane-wave PAW DFT in our DFT code, with a cutoff of 510 eV (around which the plane waves fade out), a 2×2 mesh of k-points shifted from Γ by 0.5 and 0.5 of a step, Gaussian smearing of 0.02 eV and a dipole correction. Each gas is one molecule in a box, at the same cutoff. Structures were converged on r²SCAN+rVV10's own forces, to 0.03 eV/Å unless a doubt says otherwise, by our optimiser, in which a learned potential only chooses the next point. Each energy is then a single point with a search for lower electronic states, magnetic ones included. The values in HSE06-D3(BJ), rev-vdW-DF2 and RPBE are such single points on r²SCAN+rVV10's structures, and not those methods' own minima or saddles. RPBE has no dispersion term, so can put a state that dispersion binds, as it does a large adsorbed molecule, far too high.", "search": "Each slab was relaxed by DFT from the built lattice, with no search for rebuilt forms, so a lower form may exist."}, "known_errors": ["This sort of step missed our check against measurements. Against 6 measured segregation enthalpies on Si(001) and Ge(001), r²SCAN+rVV10 was off by 0.29 eV on average (53% of their mean size), and too low in 4. On the same structures the error was 0.30 eV (53%) in HSE06-D3(BJ), 0.26 eV (47%) in rev-vdW-DF2, 0.28 eV (51%) in RPBE. Of 9 differences over 0.3 eV between those cases, r²SCAN+rVV10 had the right sign in 8, and was off by 0.39 eV (72%) on average. The references are all one laboratory's, from growth that may not have reached equilibrium, and no compound was checked.", "On our structures, mostly of non-metals, VASP's single points repeated 133 of r²SCAN+rVV10's barriers to 0.008 eV on average (1% of their mean size), and 159 reaction energies to 0.012 eV (1%). A finer k-mesh moved such values by under 0.01 eV on average (under 1%), and by 0.17 eV at most.", "Segregation energies can depend more on the k-mesh than that average, where the dopant gives a carrier. A dopant can also give its carrier to the surface's own states, and its energy then needn't have levelled off by the deep reference's layer.", "Energies are electronic ones, extrapolated to no smearing, with no zero-point, thermal or entropy terms and no spin–orbit coupling. They hold for this slab and coverage, and the slab's size wasn't varied for this case."], "values": [{"quantity": "segregation energy to the top atomic layer", "definition": "The neutral slab's energy with the Sb atom there, less that with it in the ninth atomic layer, so it's negative where the shallower site is favoured. There is one Sb atom to 128 Å² of the face, so neither state is the dilute bulk's. In a covered site the Sb atom starts bonded to that site's H.", "eV": {"r²SCAN+rVV10": 0.11, "HSE06-D3(BJ)": 0.16, "rev-vdW-DF2": 0.09, "RPBE": 0.11}, "agreement": "The slab's 3 methods with dispersion agree on the sign, and span 0.07 eV, or 64% of r²SCAN+rVV10's value. RPBE, without dispersion, has the same sign as r²SCAN+rVV10."}, {"quantity": "segregation energy to the second atomic layer", "definition": "As for the value before, at this site.", "eV": {"r²SCAN+rVV10": -0.17, "HSE06-D3(BJ)": -0.14, "rev-vdW-DF2": -0.14, "RPBE": -0.13}, "agreement": "The slab's 3 methods with dispersion agree on the sign, and span 0.03 eV, or 18% of r²SCAN+rVV10's value. RPBE, without dispersion, has the same sign as r²SCAN+rVV10."}, {"quantity": "segregation energy to the third atomic layer (between the dimer rows)", "definition": "As for the value before, at this site.", "eV": {"r²SCAN+rVV10": -0.17, "HSE06-D3(BJ)": -0.15, "rev-vdW-DF2": -0.11, "RPBE": -0.11}, "agreement": "The slab's 3 methods with dispersion agree on the sign, and span 0.06 eV, or 35% of r²SCAN+rVV10's value. RPBE, without dispersion, has the same sign as r²SCAN+rVV10."}, {"quantity": "segregation energy to the third atomic layer (under a dimer row)", "definition": "As for the value before, at this site.", "eV": {"r²SCAN+rVV10": -0.08, "HSE06-D3(BJ)": -0.08, "rev-vdW-DF2": -0.1, "RPBE": -0.1}, "agreement": "The slab's 3 methods with dispersion agree on the sign, and span 0.02 eV. RPBE, without dispersion, has the same sign as r²SCAN+rVV10."}, {"quantity": "segregation energy to the fourth atomic layer (between the dimer rows)", "definition": "As for the value before, at this site.", "eV": {"r²SCAN+rVV10": -0.16, "HSE06-D3(BJ)": -0.16, "rev-vdW-DF2": -0.13, "RPBE": -0.14}, "agreement": "The slab's 3 methods with dispersion agree on the sign, and span 0.03 eV, or 19% of r²SCAN+rVV10's value. RPBE, without dispersion, has the same sign as r²SCAN+rVV10."}, {"quantity": "segregation energy to the fourth atomic layer (under a dimer row)", "definition": "As for the value before, at this site.", "eV": {"r²SCAN+rVV10": -0.01, "HSE06-D3(BJ)": -0.02, "rev-vdW-DF2": -0.02, "RPBE": -0.02}, "agreement": "The slab's 3 methods with dispersion agree on the sign, and span 0.01 eV."}, {"quantity": "segregation energy to the sixth atomic layer", "definition": "As for the value before, at this site.", "eV": {"r²SCAN+rVV10": -0.05, "HSE06-D3(BJ)": -0.05, "rev-vdW-DF2": -0.05, "RPBE": -0.05}, "agreement": "The slab's 3 methods with dispersion agree on the sign, and span 0.00 eV. RPBE, without dispersion, has the same sign as r²SCAN+rVV10."}, {"quantity": "segregation energy to the top atomic layer, with that site's H gone to the gas as ½ H₂", "definition": "The energy of the slab with a bare Sb atom in its top layer and of half a H₂ molecule, less that of the wholly covered slab with the Sb atom in the ninth atomic layer.", "eV": {"r²SCAN+rVV10": -1.32, "HSE06-D3(BJ)": -1.35, "rev-vdW-DF2": -1.14, "RPBE": -1.26}, "agreement": "The slab's 3 methods with dispersion agree on the sign, and span 0.21 eV, or 16% of r²SCAN+rVV10's value. RPBE, without dispersion, has the same sign as r²SCAN+rVV10."}], "notes": ["In HSE06-D3(BJ) the total moment of 8 of the states doesn't fit the number of electrons, since levels are partly filled over the k-points. A state with a gap may lie lower in that method."], "states": {"about": "All of these are r²SCAN+rVV10's, unless a key names another method. An atom's number is its place in the cell, and a bonded neighbour is any atom within about 1.3 times the sum of the covalent radii, which at a saddle can be a mere contact. Bader's charges are left out where their basins were doubtful, and on a slab with covalent bonds between like atoms, where their signs can mislead. Löwdin's are on another scale, and are too positive by the electrons that their orbitals miss, as their mean shows. A slab's gap and edges are those of the whole thin slab at its k-points, surface states and underside included, so they aren't the material's own. Those points omit Γ, so they can overstate even the slab's gap, and serve only to compare states. Where a molecule has no bound empty level, its LUMO is a state of its box. The dipole is the whole cell's, and is positive where its positive end is on top.", "each": [{"state": "Sb in the top atomic layer", "formula": "Ge₁₁₁SbH₂₄", "forms_relaxed_by_dft": 1, "bonded_neighbours_Å": {"Sb6": "H135 1.70, Ge13 2.64, Ge12 2.64, Ge8 2.67"}, "loewdin_charges_e": {"Sb6": 0.44, "mean of all atoms": 0.03}, "gap_eV": {"r²SCAN+rVV10": 0.0, "HSE06-D3(BJ)": 0.0}, "dipole_e_Å": 0.39, "positions_Å": "Sb6 6.22 6.22 25.30; Ge8 8.10 8.10 25.24; Ge12 7.24 4.20 23.92; Ge13 4.20 7.24 23.92; H135 5.83 5.83 26.91"}, {"state": "Sb in the second atomic layer", "formula": "Ge₁₁₁SbH₂₄", "forms_relaxed_by_dft": 1, "bonded_neighbours_Å": {"Sb12": "Ge22 2.63, Ge6 2.64, Ge4 2.64, Ge20 2.70"}, "loewdin_charges_e": {"Sb12": 0.32, "mean of all atoms": 0.03}, "gap_eV": {"r²SCAN+rVV10": 0.0, "HSE06-D3(BJ)": 0.0}, "dipole_e_Å": 0.29, "positions_Å": "Ge4 9.22 3.34 25.38; Ge6 6.17 6.39 25.38; Sb12 7.13 4.30 24.09; Ge20 5.55 2.72 22.59; Ge22 8.55 5.72 22.40"}, {"state": "Sb in the third atomic layer (between the dimer rows)", "formula": "Ge₁₁₁SbH₂₄", "forms_relaxed_by_dft": 1, "bonded_neighbours_Å": {"Sb20": "Ge9 2.66, Ge12 2.66, Ge26 2.66, Ge27 2.66"}, "loewdin_charges_e": {"Sb20": 0.36, "mean of all atoms": 0.03}, "gap_eV": {"r²SCAN+rVV10": 0.0, "HSE06-D3(BJ)": 0.0}, "dipole_e_Å": 0.21, "positions_Å": "Ge9 4.04 1.21 24.11; Ge12 7.27 4.45 24.11; Sb20 5.66 2.83 22.76; Ge26 7.16 1.33 21.15; Ge27 4.16 4.33 21.15"}, {"state": "Sb in the third atomic layer (under a dimer row)", "formula": "Ge₁₁₁SbH₂₄", "forms_relaxed_by_dft": 1, "bonded_neighbours_Å": {"Sb22": "Ge30 2.61, Ge28 2.61, Ge12 2.63, Ge14 2.63"}, "loewdin_charges_e": {"Sb22": 0.37, "mean of all atoms": 0.03}, "gap_eV": {"r²SCAN+rVV10": 0.0, "HSE06-D3(BJ)": 0.0}, "dipole_e_Å": 0.23, "positions_Å": "Ge12 7.08 4.25 24.15; Ge14 9.89 7.07 24.15; Sb22 8.49 5.66 22.44; Ge28 10.00 4.14 20.95; Ge30 6.97 7.17 20.95"}, {"state": "Sb in the fourth atomic layer (between the dimer rows)", "formula": "Ge₁₁₁SbH₂₄", "forms_relaxed_by_dft": 1, "bonded_neighbours_Å": {"Sb27": "Ge38 2.65, Ge35 2.65, Ge21 2.65, Ge20 2.65"}, "loewdin_charges_e": {"Sb27": 0.35, "mean of all atoms": 0.03}, "gap_eV": {"r²SCAN+rVV10": 0.0, "HSE06-D3(BJ)": 0.0}, "dipole_e_Å": 0.16, "positions_Å": "Ge20 5.75 2.74 22.84; Ge21 2.74 5.75 22.84; Sb27 4.24 4.24 21.26; Ge35 2.77 2.77 19.63; Ge38 5.72 5.72 19.63"}, {"state": "Sb in the fourth atomic layer (under a dimer row)", "formula": "Ge₁₁₁SbH₂₄", "forms_relaxed_by_dft": 1, "bonded_neighbours_Å": {"Sb30": "Ge24 2.60, Ge22 2.60, Ge40 2.61, Ge38 2.61"}, "loewdin_charges_e": {"Sb30": 0.39, "mean of all atoms": 0.03}, "gap_eV": {"r²SCAN+rVV10": 0.0, "HSE06-D3(BJ)": 0.0}, "dipole_e_Å": 0.17, "positions_Å": "Ge22 8.58 5.56 22.53; Ge24 5.56 8.58 22.53; Sb30 7.07 7.07 21.05; Ge38 5.51 5.52 19.65; Ge40 8.63 8.63 19.65"}, {"state": "Sb in the sixth atomic layer", "formula": "Ge₁₁₁SbH₂₄", "forms_relaxed_by_dft": 1, "bonded_neighbours_Å": {"Sb44": "Ge52 2.62, Ge36 2.63, Ge38 2.63, Ge54 2.63"}, "loewdin_charges_e": {"Sb44": 0.37, "mean of all atoms": 0.03}, "gap_eV": {"r²SCAN+rVV10": 0.0, "HSE06-D3(BJ)": 0.0}, "dipole_e_Å": 0.06, "positions_Å": "Ge36 8.55 2.69 19.86; Ge38 5.52 5.72 19.86; Sb44 7.05 4.22 18.34; Ge52 5.56 2.73 16.78; Ge54 8.58 5.76 16.85"}, {"state": "Sb in the ninth atomic layer", "formula": "Ge₁₁₁SbH₂₄", "forms_relaxed_by_dft": 1, "bonded_neighbours_Å": {"Sb70": "Ge59 2.62, Ge76 2.63, Ge77 2.63, Ge62 2.64"}, "loewdin_charges_e": {"Sb70": 0.36, "mean of all atoms": 0.03}, "gap_eV": {"r²SCAN+rVV10": 0.0, "HSE06-D3(BJ)": 0.0}, "dipole_e_Å": -0.1, "positions_Å": "Ge59 4.14 4.14 15.59; Ge62 7.18 7.18 15.65; Sb70 5.67 5.67 14.10; Ge76 7.17 4.15 12.57; Ge77 4.15 7.17 12.57"}, {"state": "Sb in the top atomic layer, without that site's H", "formula": "Ge₁₁₁SbH₂₃", "forms_relaxed_by_dft": 1, "bonded_neighbours_Å": {"Sb6": "Ge13 2.66, Ge12 2.66, Ge8 2.71"}, "loewdin_charges_e": {"Sb6": 0.14, "mean of all atoms": 0.03}, "gap_eV": {"r²SCAN+rVV10": 0.96, "HSE06-D3(BJ)": 1.31}, "band_edges_from_the_vacuum_eV": {"r²SCAN+rVV10": {"highest_filled": -4.66, "lowest_empty": -3.71}, "HSE06-D3(BJ)": {"highest_filled": -4.81, "lowest_empty": -3.49}}, "dipole_e_Å": 0.05, "positions_Å": "Sb6 6.08 6.08 25.64; Ge8 7.97 7.97 25.23; Ge12 7.16 4.34 23.94; Ge13 4.34 7.16 23.94"}, {"state": "H₂ in the gas", "formula": "H₂", "bonded_neighbours_Å": {"H1": "H2 0.74"}, "loewdin_charges_e": {"H1": 0.04, "mean of all atoms": 0.04}, "homo_lumo_gap_eV": {"r²SCAN+rVV10": 10.91, "HSE06-D3(BJ)": 11.48}}]}, "run_times": ["r²SCAN+rVV10 relaxation in our DFT code, with the learned potential PET-MAD choosing the steps, 8 runs (136 atoms): 344 to 1,466 s each on 32 vCPUs (AMD EPYC, Intel Xeon).", "r²SCAN+rVV10 single point in our DFT code, with a search for lower electronic states, 8 runs (136 atoms): 244 to 524 s each on 32 vCPUs (AMD EPYC, Intel Xeon).", "r²SCAN+rVV10 relaxation in our DFT code, with the learned potential PET-MAD choosing the steps (135 atoms): 245 s on 16 vCPUs (Intel Xeon).", "r²SCAN+rVV10 single point in our DFT code, with a search for lower electronic states (135 atoms): 594 s on 16 vCPUs (Intel Xeon 6975P-C).", "r²SCAN+rVV10 relaxation of a molecule in our DFT code, with the learned potential PET-MAD choosing the steps (2 atoms): 15 s on 8 vCPUs (AMD EPYC).", "r²SCAN+rVV10 single point of a molecule in our DFT code, with a search for lower electronic states (2 atoms): 18 s on 8 vCPUs (AMD EPYC).", "rev-vdW-DF2 single point in our DFT code, with a search for lower electronic states, 8 runs (136 atoms): 147 to 973 s each on 32 vCPUs (AMD EPYC, Intel Xeon).", "RPBE single point in our DFT code, with a search for lower electronic states, 8 runs (136 atoms): 143 to 1,469 s each on 32 vCPUs (AMD EPYC, Intel Xeon).", "HSE06-D3(BJ) single point in our DFT code, with a search for lower electronic states, 7 runs (136 atoms): 678 to 2,649 s each on 60 vCPUs (AMD EPYC, Intel Xeon).", "HSE06-D3(BJ) single point in our DFT code, with a search for lower electronic states (136 atoms): 37 s on one H100.", "rev-vdW-DF2 single point in our DFT code, with a search for lower electronic states (135 atoms): 811 s on 16 vCPUs (Intel Xeon).", "RPBE single point in our DFT code, with a search for lower electronic states (135 atoms): 342 s on 16 vCPUs (AMD EPYC).", "HSE06-D3(BJ) single point in our DFT code, with a search for lower electronic states (135 atoms): 2,004 s on 32 vCPUs (Intel Xeon).", "rev-vdW-DF2 single point of a molecule in our DFT code, with a search for lower electronic states (2 atoms): 9 s on 8 vCPUs (AMD EPYC).", "RPBE single point of a molecule in our DFT code, with a search for lower electronic states (2 atoms): 6 s on 8 vCPUs (AMD EPYC).", "HSE06-D3(BJ) single point of a molecule in our DFT code, with a search for lower electronic states (2 atoms): 9 s on 8 vCPUs (AMD EPYC).", "ωB97M-V single point of a molecule in our DFT code, with a search for lower electronic states (2 atoms): 22 s on 8 vCPUs (AMD EPYC)."]}